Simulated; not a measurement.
{"formula": "K4GeO4", "space_group": "P-1", "property": "surface energy and band edges", "of": {"face": "(-1 1 3)", "termination": "O (out of K2GeO2), with K at 0.21 Å, K2GeO (out of K2GeO2) at 1.79 Å and KO2 at 1.98 Å beneath it as cut"}, "method": {"name": "r²SCAN on a slab", "program": "dft"}, "notes": ["The cut isn't flat, but goes round some atoms.", "The cut breaks 18.9 K–O (2.58 to 3.13 Å) bonds per nm², for the two new faces together.", "The slab is bare and stoichiometric. A learned potential (PET-OMat) chose its cut and starting positions, from which r²SCAN relaxed it, with its middle held.", "The remaining notes are on the crystal's structure and ground state.", "The gap in r²SCAN is typically 20 to 30% too narrow, by our tests."], "caution": "Some of these results are doubtful; see the notes after them.", "structure": {"cell": {"a": 6.319, "b": 6.419, "c": 9.308, "alpha": 72.42, "beta": 80.19, "gamma": 66.5}, "sites": [["K", "2i", 0.2175, 0.4641, 0.1254], ["K", "2i", 0.2466, 0.2701, 0.5367], ["K", "2i", 0.2504, 0.9177, 0.3474], ["K", "2i", 0.2803, 0.0023, 0.9428], ["Ge", "2i", 0.2626, 0.6579, 0.7487], ["O", "2i", 0.0435, 0.7926, 0.8767], ["O", "2i", 0.1105, 0.6693, 0.6015], ["O", "2i", 0.4337, 0.3634, 0.8398], ["O", "2i", 0.4415, 0.8268, 0.6849]], "relaxed_in": "r²SCAN", "starting_structure": "a measured one from the Crystallography Open Database", "slab": {"atoms": 144, "thickness_A": 19.2, "surface_cell": {"a": 10.65, "b": 13.21, "gamma": 102.5}}}, "values": {"surface_energy_J_per_m2": null, "ionisation_energy_eV": null, "electron_affinity_eV": null}, "ground_state": {"method": "r²SCAN", "program": "dft", "energy_above_hull_meV_per_atom": 0, "magnetic_order": "none"}, "notes_on_the_results": {"notes": ["More than 3.5 Å below the face, neighbouring atoms move 0.5 Å against each other as the slab relaxes, so it may no longer be a piece of this crystal. So its figures are unreliable, and none is given as a value."], "on_the_method": {"known_error": "None applies, since it gives no value."}}, "run_times": {"this_property": ["The learned potential PET-OMat, first guess at the structure, which DFT may not use (18 atoms): 12 s on 4 vCPUs (AMD EPYC).", "The learned potential PET-OMat, screening and relaxations of candidate slabs, 4 runs: from 2.9 min (at most 128 atoms, 1 face) to 29 min (at most 128 atoms, 20 faces) on 16 vCPUs (AMD EPYC), summing to 40 min.", "r²SCAN relaxation in a fixed cell, 6 runs (cell with vacuum): from 48 s (54 atoms, 6 k-points, 8 steps) to 3.4 min (144 atoms, 4 k-points, 8 steps) on 16 vCPUs, summing to 15 min.", "r²SCAN single point, 7 runs (cell with vacuum): from 26 s (54 atoms, 4 k-points) to 2.3 min (144 atoms, 4 k-points) on 16 vCPUs (Intel Xeon), summing to 9.0 min.", "r²SCAN single point, 3 runs (18 atoms): from 22 s (40 k-points) to 36 s (44 k-points) on 4 vCPUs (Intel Xeon), summing to 93 s.", "r²SCAN single point with band energies, 3 runs (cell with vacuum): from 1.9 min (90 atoms, 8 k-points, bands at 17 k-points) to 5.9 min (144 atoms, 4 k-points, bands at 14 k-points) on 16 vCPUs (Intel Xeon), summing to 12 min.", "r²SCAN single point with band energies, 2 runs (18 atoms, bands at 1 k-point): 15 s (18 k-points) and 18 s (24 k-points) on 4 vCPUs (Intel Xeon).", "HSE06 single point with band energies (18 atoms, 18 k-points, bands at 1 k-point): 18 s on 16 vCPUs (Intel Xeon).", "HSE06 single point (54 atoms, 4 k-points, cell with vacuum): 1.7 min on 16 vCPUs (Intel Xeon).", "Together these used 21 vCPU-hours.", "These runs were for 3 cuts of its faces together."]}}